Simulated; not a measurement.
{"formula": "ThAl3", "space_group": "P6_3/mmc", "property": "relaxed structure and formation energy", "method": {"name": "r²SCAN", "program": "our DFT code", "known_error": "On alloys and other crystals with few anions or none in our tests, it missed measured formation enthalpies by 0.05 eV per atom and volumes by 1.5% on average. Its competing phases and elements may have used one too. Put on one zero, their energies agreed within 0.13 meV per atom in nine of ten, but about one magnetic run in fifty ended in another state."}, "notes": ["A learned potential took the relaxation's first steps, and DFT finished it. No distortion of lower symmetry was looked for, except any that an order of spins or orbitals brings, so the crystal may be unstable against one.", "The values with spin–orbit coupling rest on a further run, with no atom moved. All the others leave it out. In our tests on ThN and ThTe, the coupling raised the formation energy by 0.01 eV per atom in our DFT code, but by 0.06 and 0.03 in VASP.", "The hull is built from a list of measured and predicted phases of these elements, in the same method. Most of those were relaxed by a learned potential and then loosely by DFT, which in a few left the potential's cell as it was.", "In our tests the cohesive energies of Th to Cm missed by up to 1 eV per atom.", "The states at the Fermi level are averaged over about 0.1 eV.", "The formation energy is relative to fcc Th and fcc Al.", "Thorium has no stable isotope, so this crystal is radioactive."], "values": {"formation_energy_eV_per_atom": -0.429, "energy_above_hull_meV_per_atom": 0, "cohesive_energy_eV_per_atom": 4.61, "band_gap_eV": 0.0, "states_at_fermi_level_per_eV_per_atom": 0.55, "unenhanced_sommerfeld_coefficient_mJ_per_K2_per_mol_of_atoms": 1.3, "density_g_per_cm3": 6.12, "volume_Å3_per_atom": 21.22, "magnetic_order": "none", "formation_energy_with_spin_orbit_eV_per_atom": -0.432, "band_gap_with_spin_orbit_eV": 0.0, "states_at_fermi_level_with_spin_orbit_per_eV_per_atom": 0.55, "dimensions_of_bonding": 3, "is_polar": false, "nearest_neighbours_Å": {"Al–Al": 2.73, "Th–Al": 3.18}, "neighbours": {"Th": "12 Al (6 at 3.18 and 6 at 3.28 Å) [distorted anticuboctahedron]", "Al": "6 Al (2 at 2.73 and 4 at 2.78 Å) and 4 Th (2 at 3.18 and 2 at 3.28 Å)"}, "lowest_mixture_of_other_formulas": [{"formula": "Th3Al11", "space_group": "Immm", "share_of_atoms": 0.7, "formation_energy_eV_per_atom": -0.348, "structure_is_by_analogy": true}, {"formula": "ThAl2", "space_group": "P6/mmm", "share_of_atoms": 0.3, "formation_energy_eV_per_atom": -0.5, "structure_is_from": "the Materials Project"}], "energy_above_that_mixture_meV_per_atom": -36}, "measured": ["Measured: band gap 0 eV (a metal, no gap).", "Measured: density 6.141 g/cm³ (X-ray density).", "Measured: density 6.14 g/cm³ (hexagonal, powder, experimental density; X-ray density is identical).", "Measured: formation enthalpy -26.7 kcal/mol (298 K).", "Measured: formation enthalpy -26.7 kcal/mol, or -0.289 eV/atom (298 K)."], "structure": {"cell": {"a": 6.539, "c": 4.585}, "sites": [["Th", "2c", "1/3", "2/3", 0.25], ["Al", "6h", 0.8608, 0.7216, 0.25]], "relaxed_in": "r²SCAN", "before_relaxation": {"source": "a calculated one from the Materials Project", "space_group": "P6_3/mmc", "cell": {"a": 6.538, "c": 4.578}, "sites": [["Th", "2c", "1/3", "2/3", 0.25], ["Al", "6h", 0.8608, 0.7216, 0.25]]}}, "notes_on_the_results": {"notes": ["Learned potentials relaxed some other structures of this formula and put them higher, and DFT didn't calculate them, so one may still be lower. The nearest are in space groups R-3m and Pm-3m, and are estimated to lie about 35 and 120 meV per atom higher.", "The relaxed crystal is itself among the listed phases, one from the Materials Project, and the Materials Project or the COD lists a sample in its space group.", "No lower state came from starting with parallel or opposed spins."]}, "run_times": {"relaxation_and_ground_state": ["Our DFT code, r²SCAN single point, 9 runs: from 5 s (8 atoms, 288 k-points, spin-polarised, light settings) to 40 s (16 atoms, 144 k-points, spin-polarised, light settings) on 4 vCPUs, summing to 2.3 min.", "Our DFT code, r²SCAN relaxation, 2 runs (8 atoms): 8 s (288 k-points, 4 steps) and 13 s (704 k-points, 3 steps) on 4 vCPUs (Intel Xeon 6975P-C).", "Our DFT code, r²SCAN single point with band energies (8 atoms, 324 k-points, bands at 120 k-points): 8 s on 4 vCPUs (Intel Xeon 6975P-C).", "Our DFT code, r²SCAN single point with density of states (8 atoms, 175 k-points, 1,400-point k-mesh for the density of states): 6 s on 4 vCPUs (Intel Xeon Platinum 8488C).", "Our DFT code, r²SCAN+SOC single point with density of states (8 atoms, 175 k-points, 1,400-point k-mesh for the density of states): 8 s on 16 vCPUs (AMD EPYC).", "Together these used 14 vCPU-minutes."]}}